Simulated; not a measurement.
{"material": "P6₃/mmc Tl(10-10) on Pnma Co₂Si(100)", "family": "joints between two conductors", "design": {"substrate": "Co2Si", "film": "Tl", "fit": 1}, "method": "One abrupt interface between two stoichiometric slabs in vacuum, at 0 K, with the film strained to the substrate. Indices are on the axes of each space group's standard setting. Each crystal was relaxed beforehand in r²SCAN+rVV10 in VASP. The learned potential PET-MAD ranked its faces and endings, and with D3 chose the arrangement, and but for magnetic metals and some other magnets set the film's thinning and inner displacements and each slab's far face, which DFT holds as they are. r²SCAN+rVV10 in our DFT code (PAW, 480 eV, dipole correction) relaxed up to 6 Å on each side of the interface, and the same atoms of each slab alone, for up to three pairs of endings. The values are those of the pair with the highest work of separation less the cost of its two cuts, which is the potential's less what the bare slabs gain in DFT.", "check_against_measurements": {"summary": "The works were compared with published values for 30 pairs. The 6 pairs of solid elements, whose values rest on estimated surface energies, were 0.27 J/m² off (root mean square), but the 24 of a metal on a carbide, nitride or boride, mostly measured as liquid drops and then raised by 28% (the median by which the solid metals' calculated surface energies exceed their liquids' measured surface tensions), were 1.3 J/m² too high on average, and their differences hardly beat predicting none (1.15 against 1.26 J/m²). The work functions of 41 faces, nearly all of elements, were 0.31 eV off, and 0.11 eV too low on average. Works between other compounds, and the distance, are unchecked. About a fifth of the library was added after this comparison: most of its magnets, ordered alloys and semimetals, every crystal of over 24 atoms, and those with Pr, Nd or a noble gas.", "properties": {"work of separation": {"bar": "missed, with an error in a change of 1.18 J/m², against a bar of 0.45 and 1.44 for predicting no change", "least_change_taken_as_resolved": "1.45 J/m²"}, "contact potential": {"bar": "missed, with an error in a change of 0.41 eV, against a bar of 0.30 and 0.82 for predicting no change", "least_change_taken_as_resolved": "0.45 eV"}}}, "warnings": ["Co₂Si is taken to have no magnetic order, and so has no spin here, whether or not r²SCAN would give it a moment.", "Nothing tests how far the two crystals would react in time, or whether this interface could be grown. Other faces, endings or oxygen contents can give very different values."], "substrate": {"formula": "Co2Si", "space_group": "Pnma", "lattice_lengths_A": [4.798, 3.659, 6.982], "face": "(100)", "cells_in_the_ending": 1, "outer_planes_before_relaxing": "Co, Co at 0.4 Å, CoSi at 1.1 Å, CoSi at 1.7 Å", "on_the_relaxed_bare_face": "each element's outermost atom lies at a depth of 0.0 Å for Co and 0.8 Å for Si", "bare_work_function_eV": 4.05}, "film": {"formula": "Tl", "space_group": "P6_3/mmc", "lattice_lengths_A": [3.499, 3.499, 5.533], "face": "(10-10)", "cells_in_the_ending": 1, "outer_planes_before_relaxing": "Tl, Tl at 1.0 Å", "note": "The lattice lengths are the unstrained crystal's, and the bare levels the strained film's.", "bare_work_function_eV": 3.64}, "fit": "4 cells of Tl(10-10) on 3 of Co₂Si(100), with [1-210] along [001], in 76.7 Å² and 122 atoms; the film is strained by −0.2% and −0.8% in the plane and +1.0% along its normal", "values": {"work_of_separation_J_per_m2": 2.16, "shortest_distance_across_A": 2.62, "contact_potential_eV": -0.41}, "standard_errors": {}, "definitions": {"work_of_separation_J_per_m2": "The energy to part the interface into two relaxed slabs, with the film still strained.", "shortest_distance_across_A": "The shortest distance between an atom of the substrate and one of the film.", "contact_potential_eV": "The film's work function less the substrate's, on the bare faces that join."}, "search": ["the learned potential PET-MAD, with D3's dispersion, relaxed 30 placings of 3 pairs of endings, and has a work of separation of 2.29 J/m² for this one", "Co₂Si ends, before relaxing and in one cell of its face, in Co, Co at 0.4 Å, CoSi at 1.1 Å, CoSi at 1.7 Å", "Tl ends, before relaxing and in one cell of its face, in Tl, Tl at 1.0 Å"], "other_endings": ["in the same DFT with Co₂Si ending in Co, CoSi at 0.7 Å, CoSi at 1.3 Å, Co at 2.0 Å, which ranks 0.13 J/m² behind: contact potential −0.76 eV and work of separation 1.91 J/m², with a bare work function of 4.40 eV for Co₂Si and Tl–Co nearest across (its joined cell's furthest atom, of Tl, moved 0.97 Å)", "in the same DFT with Co₂Si ending in CoSi, CoSi at 0.7 Å, Co at 1.4 Å, Co at 1.8 Å, which ranks 0.45 J/m² behind: contact potential −1.13 eV and work of separation 1.72 J/m², with a bare work function of 4.77 eV for Co₂Si and Tl–Co nearest across (its joined cell's furthest atom, of Tl, moved 1.73 Å; less sure, for a rearranged joined cell)"], "bonding": "shortest distance across 2.62 Å (Tl–Co, the film's atom first); contacts within 1.17 times their covalent radii and 0.7 Å of both atoms' shortest: Tl–Co 26.1 per nm² at 2.62–3.14 Å", "structure": {"cell_A": [[0.0, 6.982, 0.0], [-10.978, 0.0, 0.0], [0.0, 0.0, 35.84]], "symbols": "Co Si Si Co Co Co Co Si Si Co Co Co Co Si Si Co Co Co Co Si Si Co Co Co Co Si Si Co Co Co Co Si Si Co Co Co Co Si Si Co Co Co Co Si Si Co Co Co Co Si Si Co Co Co Co Si Si Co Co Co Co Si Si Co Co Co Co Si Si Co Co Co Co Si Si Co Co Co Co Si Si Co Co Co Co Si Si Co Co Co Tl Tl Tl Tl Tl Tl Tl Tl Tl Tl Tl Tl Tl Tl Tl Tl Tl Tl Tl Tl Tl Tl Tl Tl Tl Tl Tl Tl Tl Tl Tl Tl", "substrate_atoms": 90, "positions_from_the_learned_potential_A": [[-6.41, 0.48, 6.66], [-6.4, 2.72, 6.79], [-4.58, 6.29, 7.25], [-4.57, 3.94, 7.39], [-4.57, 1.61, 7.9], [-6.4, 5.4, 8.24], [-6.4, 3.04, 9.01], [-6.4, 0.7, 9.0], [-4.57, 4.23, 9.61], [-4.58, 6.54, 9.65], [-4.57, 1.94, 10.32], [-6.4, 5.04, 10.68], [-6.4, 0.45, 11.3], [-6.4, 2.75, 11.45], [-4.57, 6.24, 11.93], [-4.57, 3.94, 12.06], [-4.57, 1.52, 12.7], [-6.4, 5.46, 13.05], [-6.4, 3.04, 13.71], [-6.4, 0.74, 13.84], [-4.57, 4.23, 14.3], [-4.57, 6.54, 14.44], [-4.57, 1.98, 15.09], [-6.4, 5.03, 15.42], [-6.41, 0.46, 16.1], [-6.4, 2.73, 16.39], [-4.6, 6.27, 16.73], [-4.57, 3.97, 16.67], [-4.58, 1.58, 17.43], [-6.4, 5.33, 17.79], [-2.75, 0.48, 6.66], [-2.74, 2.72, 6.79], [-0.92, 6.29, 7.25], [-0.91, 3.94, 7.39], [-0.92, 1.61, 7.9], [-2.75, 5.4, 8.24], [-2.74, 3.04, 9.01], [-2.74, 0.7, 9.0], [-0.91, 4.23, 9.61], [-0.92, 6.54, 9.65], [-0.91, 1.94, 10.32], [-2.74, 5.04, 10.68], [-2.75, 0.45, 11.3], [-2.74, 2.75, 11.45], [-0.91, 6.24, 11.93], [-0.91, 3.94, 12.06], [-0.91, 1.52, 12.7], [-2.74, 5.46, 13.05], [-2.74, 3.04, 13.7], [-2.74, 0.74, 13.84], [-0.91, 4.22, 14.32], [-0.92, 6.54, 14.44], [-0.92, 1.97, 15.11], [-2.74, 5.02, 15.42], [-2.75, 0.44, 16.1], [-2.73, 2.69, 16.44], [-0.92, 6.27, 16.72], [-0.92, 3.96, 16.73], [-0.92, 1.51, 17.48], [-2.75, 5.33, 17.73], [-10.06, 0.48, 6.66], [-10.06, 2.72, 6.79], [-8.23, 6.29, 7.25], [-8.23, 3.94, 7.39], [-8.23, 1.61, 7.9], [-10.06, 5.4, 8.24], [-10.06, 3.04, 9.01], [-10.06, 0.7, 9.0], [-8.23, 4.23, 9.61], [-8.23, 6.54, 9.65], [-8.23, 1.94, 10.32], [-10.06, 5.04, 10.68], [-10.06, 0.45, 11.3], [-10.06, 2.75, 11.45], [-8.23, 6.24, 11.93], [-8.23, 3.94, 12.06], [-8.23, 1.52, 12.7], [-10.06, 5.46, 13.05], [-10.07, 3.04, 13.7], [-10.06, 0.74, 13.84], [-8.23, 4.23, 14.3], [-8.24, 6.54, 14.45], [-8.24, 1.98, 15.09], [-10.07, 5.02, 15.42], [-10.06, 0.44, 16.1], [-10.08, 2.7, 16.43], [-8.21, 6.27, 16.74], [-8.24, 3.98, 16.67], [-8.23, 1.58, 17.43], [-10.06, 5.33, 17.74], [-6.42, 0.52, 29.18], [-9.16, 5.75, 28.19], [-6.42, 2.27, 26.14], [-9.16, 0.52, 25.13], [-6.42, 0.29, 23.06], [-9.28, 5.59, 22.08], [-6.42, 1.25, 19.37], [-9.58, 0.33, 19.32], [-0.93, 0.52, 29.18], [-3.67, 5.75, 28.19], [-0.93, 2.27, 26.14], [-3.67, 0.52, 25.13], [-0.94, 0.35, 23.04], [-3.57, 5.58, 22.1], [-0.96, 2.16, 20.05], [-3.3, 0.3, 19.34], [-6.42, 4.01, 29.18], [-9.16, 2.26, 28.19], [-6.42, 5.76, 26.14], [-9.16, 4.01, 25.13], [-6.43, 3.72, 23.17], [-9.07, 2.1, 22.08], [-6.43, 5.3, 20.43], [-8.79, 3.6, 19.26], [-0.93, 4.01, 29.18], [-3.67, 2.26, 28.19], [-0.93, 5.76, 26.14], [-3.67, 4.01, 25.13], [-0.93, 3.77, 23.04], [-3.78, 2.1, 22.08], [-0.93, 5.13, 19.73], [-4.06, 3.61, 19.27]], "relaxed_positions_A": [[-6.41, 0.48, 6.66], [-6.4, 2.72, 6.79], [-4.58, 6.29, 7.25], [-4.57, 3.94, 7.39], [-4.57, 1.61, 7.9], [-6.4, 5.4, 8.24], [-6.4, 3.04, 9.01], [-6.4, 0.7, 9.0], [-4.57, 4.23, 9.61], [-4.58, 6.54, 9.65], [-4.57, 1.94, 10.32], [-6.4, 5.04, 10.68], [-6.4, 0.45, 11.3], [-6.4, 2.75, 11.45], [-4.57, 6.24, 11.93], [-4.57, 3.94, 12.06], [-4.57, 1.5, 12.7], [-6.4, 5.46, 13.08], [-6.4, 3.02, 13.71], [-6.4, 0.74, 13.88], [-4.57, 4.2, 14.3], [-4.58, 6.52, 14.47], [-4.57, 1.96, 15.11], [-6.4, 5.01, 15.42], [-6.4, 0.41, 16.12], [-6.4, 2.68, 16.53], [-4.6, 6.25, 16.78], [-4.57, 3.95, 16.64], [-4.58, 1.53, 17.46], [-6.4, 5.17, 17.77], [-2.75, 0.48, 6.66], [-2.74, 2.72, 6.79], [-0.92, 6.29, 7.25], [-0.91, 3.94, 7.39], [-0.92, 1.61, 7.9], [-2.75, 5.4, 8.24], [-2.74, 3.04, 9.01], [-2.74, 0.7, 9.0], [-0.91, 4.23, 9.61], [-0.92, 6.54, 9.65], [-0.91, 1.94, 10.32], [-2.74, 5.04, 10.68], [-2.75, 0.45, 11.3], [-2.74, 2.75, 11.45], [-0.91, 6.24, 11.93], [-0.91, 3.94, 12.06], [-0.92, 1.5, 12.71], [-2.74, 5.46, 13.08], [-2.74, 3.02, 13.71], [-2.75, 0.74, 13.88], [-0.92, 4.19, 14.33], [-0.92, 6.52, 14.46], [-0.92, 1.95, 15.12], [-2.74, 5.01, 15.42], [-2.74, 0.41, 16.13], [-2.73, 2.67, 16.53], [-0.92, 6.24, 16.77], [-0.91, 3.94, 16.71], [-0.91, 1.5, 17.5], [-2.76, 5.24, 17.74], [-10.06, 0.48, 6.66], [-10.06, 2.72, 6.79], [-8.23, 6.29, 7.25], [-8.23, 3.94, 7.39], [-8.23, 1.61, 7.9], [-10.06, 5.4, 8.24], [-10.06, 3.04, 9.01], [-10.06, 0.7, 9.0], [-8.23, 4.23, 9.61], [-8.23, 6.54, 9.65], [-8.23, 1.94, 10.32], [-10.06, 5.04, 10.68], [-10.06, 0.45, 11.3], [-10.06, 2.75, 11.45], [-8.23, 6.24, 11.93], [-8.23, 3.94, 12.06], [-8.23, 1.5, 12.7], [-10.06, 5.46, 13.08], [-10.07, 3.02, 13.71], [-10.06, 0.74, 13.88], [-8.24, 4.2, 14.3], [-8.23, 6.52, 14.47], [-8.24, 1.96, 15.11], [-10.07, 5.01, 15.42], [-10.06, 0.41, 16.12], [-10.08, 2.67, 16.52], [-8.21, 6.25, 16.78], [-8.24, 3.95, 16.64], [-8.23, 1.53, 17.46], [-10.05, 5.24, 17.74], [-6.43, 0.18, 29.23], [-9.18, 5.41, 28.24], [-6.43, 1.93, 26.19], [-9.18, 0.18, 25.18], [-6.43, 0.47, 23.09], [-9.26, 5.66, 22.12], [-6.41, 1.09, 19.4], [-9.7, 0.36, 19.28], [-0.94, 0.18, 29.23], [-3.69, 5.41, 28.24], [-0.94, 1.93, 26.19], [-3.69, 0.18, 25.18], [-0.94, 0.39, 23.16], [-3.6, 5.66, 22.13], [-0.94, 2.19, 20.22], [-3.13, 0.34, 19.29], [-6.43, 3.67, 29.23], [-9.18, 1.92, 28.24], [-6.43, 5.42, 26.19], [-9.18, 3.67, 25.18], [-6.43, 3.83, 23.31], [-9.12, 2.16, 22.12], [-6.42, 5.26, 20.54], [-8.67, 3.6, 19.28], [-0.94, 3.67, 29.23], [-3.69, 1.92, 28.24], [-0.94, 5.42, 26.19], [-3.69, 3.67, 25.18], [-0.94, 3.91, 23.15], [-3.74, 2.16, 22.12], [-0.92, 5.11, 19.79], [-4.16, 3.61, 19.28]], "largest_force_eV_per_A": 0.036}, "notes_on_the_results": {"warnings": ["Co₂Si relaxed to a volume 6% under that of the measured structure from which it started."]}, "run_times": ["structure search with the learned potential PET-MAD and D3 (122 atoms): 313 s on 16 vCPUs (AMD EPYC).", "r²SCAN+rVV10 relaxation of a slab in our DFT code, 7 runs (32 to 122 atoms): 55 to 299 s each on 16 vCPUs (AMD EPYC, Intel Xeon).", "r²SCAN+rVV10 single point of a slab in our DFT code, 7 runs (32 to 122 atoms): 53 to 787 s each on 16 vCPUs (AMD EPYC, Intel Xeon)."]}